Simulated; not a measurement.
{"formula": "MoMnFe", "space_group": "R-3m", "property": "magnetic ground state among collinear orders", "method": {"name": "r²SCAN", "program": "dft", "known_error": "On metals of V to Ni other than oxides and halides in our tests, it told rightly whether a magnet has a net moment or is an antiferromagnet in 82 of 96, made strong magnets' net moments 14% too large on average, and gave moments to 13 of 22 that have no magnetic order. Its competing phases and elements may have used any of our builds. Put on one zero, their energies agreed within 0.13 meV per atom in nine of ten, but about one magnetic run in fifty ended in another state."}, "notes": ["The moments are spins alone, and a site's is that within a sphere whose radius is about 0.4 of its atom's shortest bond.", "A label such as Mo3 counts that element's sites, in the structure's order.", "Moments that are too large can reverse the polarisation's sign, as they do in iron.", "r²SCAN puts the magnetic metals Cr, Fe and Co too low in energy beside many of their compounds, so one that has been made can seem unstable, most of all where that element is among its competing phases.", "In our tests r²SCAN made most magnetic metals' net moments too large, a few by over half. A weak moment can be several times too large, and even a large one may not be real.", "r²SCAN's large moments on Mn made several metals' volumes over 5% too large in our tests."], "caution": "Some of these results are doubtful; see the notes after them.", "values": {"magnetic_order": "ferrimagnetic", "kind_of_order_is_decided_in_this_method": true, "net_moment_μB_per_formula_unit": 0.69, "magnetisation_T": 0.21, "site_moments_μB": {"Mo3": -0.1, "Mn1": -3.11, "Mn2": -2.86, "Mn3": [2.08, -2.64], "Fe": [2.06, 1.98]}, "spin_polarisation_at_fermi_level_percent": -18, "list_of_orders": [{"order": "the ground state's order (spins opposed in 2/3 of the Mn3–Mn3 pairs at 2.36 Å, 2/3 of the Mn2–Mn3 pairs at 2.40 Å and 2/3 of the Mn1–Mn3 pairs at 6.06 Å)", "energy_meV_per_magnetic_atom": -21}, {"order": "spins opposed in 2/3 of the Mn3–Mn3 pairs at 2.36 Å, 1/3 of the Mn2–Mn3 pairs at 2.40 Å and 1/3 of the Mn1–Mn3 pairs at 6.06 Å", "energy_meV_per_magnetic_atom": -7.9}, {"order": "spins opposed in 2/3 of the Mn3–Mn3 pairs at 2.36 Å, half of the Mn2–Mn3 pairs at 2.40 Å and 2/3 of the Mn1–Mn3 pairs at 6.06 Å", "energy_meV_per_magnetic_atom": -0.1}, {"order": "spins opposed in none of the Mn3–Mn3 pairs at 2.36 Å, all of the Mn2–Mn3 pairs at 2.40 Å and all of the Mn1–Mn3 pairs at 6.06 Å", "energy_meV_per_magnetic_atom": 0}, {"order": "Fe opposed to Mn", "energy_meV_per_magnetic_atom": 4.6}]}, "structure": {"cell": {"a": 4.743, "c": 35.681}, "sites": [["Mo", "6c", 0, 0, 0.2362], ["Mo", "6c", 0, 0, 0.3185], ["Mo", "6c", 0, 0, 0.4588], ["Mn", "3a", 0, 0, 0], ["Mn", "6c", 0, 0, 0.1101], ["Mn", "9d", 0.5, 0, 0.5], ["Fe", "18h", 0.1604, 0.8396, 0.6112]], "relaxed_in": "r²SCAN", "starting_structure": "a calculated one from the Open Quantum Materials Database"}, "ground_state": {"method": "r²SCAN", "program": "dft", "energy_above_hull_meV_per_atom": 149}, "notes_on_the_results": {"notes": ["By their coarse meshes of k-points, the list's energies can be several meV off.", "The polarisation is averaged over about 0.1 eV, and is negative since it favours the minority spin.", "Spins are parallel out to 2.28 Å, and opposed in 2/3 of the Mn3–Mn3 pairs at 2.37 Å and in all of the Fe–Mn2 pairs at 2.41 Å.", "This is the lowest state found from 54 collinear starts. The list's distances and energies, per Mn or Fe atom, are from rougher runs with fewer k-points, on the structure relaxed from parallel spins. With the two compared states relaxed and with the full k-points, this state lies 31 meV per Mn or Fe atom below the state that parallel spins led to. Some spins of a parallel start turned over by themselves, so there is no relaxed parallel state to compare with. The list leaves out further states, from +1.0 up.", "In its magnetic order, a distortion strains the crystal by up to 1.0% and shifts atoms by up to 0.08 Å, which is averaged out in the structure that is given."]}}